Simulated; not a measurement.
{"formula": "FeZr6Cl14", "space_group": "Cmce", "property": "Mössbauer parameters", "of": {"nucleus": "57Fe"}, "method": {"name": "r²SCAN+rVV10", "program": "dft", "known_error": "In our tests its isomer shifts missed 37 measured ones by 0.07 mm/s on average, and its splittings were typically a quarter off, but far more in FeSi, FeP and FeSe and where d orbitals are nearly degenerate."}, "notes": ["The parameters are for atoms at rest. Velocities are for the γ ray of 14.41 keV. The splitting has the sign of eQVzz, for the excited level's tabulated quadrupole moment Q of +160 mb (Stone, IAEA, INDC(NDS)-0833, 2021).", "The isomer shift is against α-iron, at room temperature, from the density at the nucleus by a straight line that is fitted to the measured shifts of 37 sites.", "Where the asymmetry is near 1, the signs and Vzz's axis say little.", "The remaining notes are on the crystal's structure and ground state.", "The gap of a halide in r²SCAN+rVV10 is typically 25 to 35% too narrow, by our tests."], "values": {"sites": {"Fe": {"isomer_shift_mm_per_s": -1.07, "quadrupole_splitting_mm_per_s": -0.07, "Vzz_1e21_V_per_m2": -0.4, "asymmetry": 0.87, "Vzz_axis": "at 89° to its shortest bond (to Zr)"}}}, "structure": {"cell": {"a": 14.314, "b": 12.76, "c": 11.774}, "sites": [["Fe", "4a", 0, 0, 0], ["Zr", "8f", 0, 0.155, 0.1131], ["Zr", "16g", 0.1219, 0.0739, 0.8809], ["Cl", "8d", 0.2536, 0, 0], ["Cl", "8e", 0.25, 0.3401, 0.25], ["Cl", "8f", 0, 0.1571, 0.7398], ["Cl", "16g", 0.1245, 0.0868, 0.2487], ["Cl", "16g", 0.1241, 0.2455, 0.9927]], "relaxed_in": "r²SCAN+rVV10", "starting_structure": "a calculated one from the Materials Project"}, "ground_state": {"method": "r²SCAN+rVV10", "program": "dft", "energy_above_hull_meV_per_atom": 0, "magnetic_order": "none"}, "notes_on_the_results": {"notes": ["By Löwdin's projections, Fe's d orbitals hold 6.86 electrons, and dxy + dx²−y² − (dxz + dyz)/2 − dz² is −0.02, with z along the axis of Vzz. These counts move charge from anions to cations, so they compare only between sites with like neighbours, and to about 0.03 electron. A positive imbalance makes Vzz more positive, but uneven p orbitals, which aren't counted, often outweigh it."]}, "run_times": {"this_property": ["r²SCAN+rVV10 single point with electric field gradients (42 atoms, 36 k-points): 57 s on 16 vCPUs (Intel Xeon).", "r²SCAN+rVV10 single point (42 atoms, 36 k-points): 87 s on 16 vCPUs (Intel Xeon).", "Together these used 38 vCPU-minutes."]}}